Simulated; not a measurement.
{"formula": "NaGdCoWO6", "space_group": "P2_1", "property": "electric field gradients and quadrupole couplings", "method": {"name": "r²SCAN+U (U = 2.3 eV on Co and 3 eV on W)", "program": "dft", "known_error": "In our tests on 74 crystals, none a known magnet or with a U, 83 quadrupole couplings lay typically 10% from the measured ones, but small ones can be far off, and in four salts with nearly degenerate d orbitals Fe's Mössbauer splittings were mostly 1.6 to 3 times too large."}, "notes": ["The gradients are for atoms at rest. Vzz is the tensor's principal value of largest size. A coupling is the size of eQVzz/h, for the isotope's tabulated quadrupole moment Q (Stone, IAEA, INDC(NDS)-0833, 2021). A site's number counts its element's sites in the structure's order.", "Spin–orbit coupling is left out, which can move the gradients at and beside Gd and W. In our tests it moved some heavy elements' by next to nothing, and Bi's in Bi₂Se₃ by over half.", "The gradient at Gd is less sure than the known error says: in our tests on three metals, Gd's was 0.4 to 1.6 times the measured one.", "We haven't compared a gradient at W with measurement, so the known error doesn't cover it.", "The gradients are those of the magnetic state, whose order, uneven filling of the orbitals or slight distortion can give a site a gradient or an asymmetry that the structure's symmetry forbids. Where it makes a site's atoms differ, the largest is given. An NQR line leaves out the hyperfine field of that order, which would split it.", "The remaining notes are on the crystal's structure and ground state.", "In our tests on oxides, the gap in r²SCAN with a U missed measured ones by 0.5 eV on average, and was about as often too wide as too narrow.", "r²SCAN+U can choose the wrong magnetic order, or give one to a crystal that really has none."], "caution": "The crystal's structure or ground state is in some doubt; see the notes after the results.", "structure": {"cell": {"a": 5.388, "b": 5.543, "c": 7.811, "beta": 90.28}, "sites": [["Na", "2a", 0.2457, 0, 0.0008], ["Gd", "2a", 0.2637, 0.0968, 0.5004], ["Co", "2a", 0.2501, 0.5419, 0.7519], ["W", "2a", 0.2409, 0.5374, 0.2334], ["O", "2a", 0.0479, 0.2195, 0.7802], ["O", "2a", 0.074, 0.2422, 0.2137], ["O", "2a", 0.1504, 0.5061, 0.4938], ["O", "2a", 0.3313, 0.5689, 0.011], ["O", "2a", 0.4412, 0.8125, 0.312], ["O", "2a", 0.4698, 0.8403, 0.6905]], "relaxed_in": "r²SCAN+U (U = 2.3 eV on Co and 3 eV on W)", "starting_structure": "a calculated one from the Open Quantum Materials Database"}, "values": {"sites": {"Na": {"Vzz_1e21_V_per_m2": -0.7, "asymmetry": 0.6, "Vzz_axis": "at 52° to its shortest bond (to O)", "isotope": "23Na", "quadrupole_coupling_size_MHz": 1.77, "highest_NQR_line_MHz": 0.938}, "Gd": {"Vzz_1e21_V_per_m2": -11.3, "asymmetry": 0.24, "isotope": "155Gd", "quadrupole_coupling_size_MHz": 348, "highest_NQR_line_MHz": 176}, "Co": {"Vzz_1e21_V_per_m2": 9.89, "asymmetry": 0.19, "isotope": "59Co", "quadrupole_coupling_size_MHz": 100, "highest_NQR_line_MHz": 21.4}, "W": {"Vzz_1e21_V_per_m2": 8.0, "asymmetry": 0.54}, "O1": {"Vzz_1e21_V_per_m2": 2.25, "asymmetry": 0.1, "isotope": "17O", "quadrupole_coupling_size_MHz": 1.39, "highest_NQR_line_MHz": 0.417}, "O2": {"Vzz_1e21_V_per_m2": 3.04, "asymmetry": 0.44, "isotope": "17O", "quadrupole_coupling_size_MHz": 1.88, "highest_NQR_line_MHz": 0.545}, "O3": {"Vzz_1e21_V_per_m2": 3.72, "asymmetry": 0.31, "isotope": "17O", "quadrupole_coupling_size_MHz": 2.3, "highest_NQR_line_MHz": 0.679}, "O4": {"Vzz_1e21_V_per_m2": 2.11, "asymmetry": 0.35, "isotope": "17O", "quadrupole_coupling_size_MHz": 1.3, "highest_NQR_line_MHz": 0.382}, "O5": {"Vzz_1e21_V_per_m2": 3.64, "asymmetry": 0.31, "isotope": "17O", "quadrupole_coupling_size_MHz": 2.26, "highest_NQR_line_MHz": 0.665}, "O6": {"Vzz_1e21_V_per_m2": 4.14, "asymmetry": 0.23, "isotope": "17O", "quadrupole_coupling_size_MHz": 2.56, "highest_NQR_line_MHz": 0.762}}}, "ground_state": {"method": "r²SCAN+U", "program": "dft", "energy_above_hull_meV_per_atom": 0, "magnetic_order": "antiferromagnetic"}, "notes_on_the_results": {"notes": ["The remaining notes are on the crystal's structure and ground state.", "The electrons with a U may settle in several states, and this is the lowest that a search found in this cell."]}, "run_times": {"this_property": ["r²SCAN+U single point with electric field gradients (40 atoms, 96 k-points, spin-polarised): 2.3 min on 16 vCPUs (AMD EPYC)."]}}